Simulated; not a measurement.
{"formula": "Rb2Mg2InCl7", "space_group": "I4/mmm", "property": "spin–orbit splittings at the band edges", "method": {"name": "r²SCAN with spin–orbit coupling", "program": "dft", "known_error": "In our tests on 11 semiconductors with no atom heavier than tellurium, r²SCAN's split-off energies were typically 5% under the measured ones (in Carrier and Wei, arXiv:cond-mat/0403409), while its gaps are usually too narrow, and its spin splittings have had only one test against measurement (Sakano et al., arXiv:1205.3005)."}, "notes": ["The bands, and so the gap, were made self-consistent with spin–orbit coupling, with no atom moved.", "The crystal has an inversion, which with time reversal keeps every level twofold, so no band's spins are split.", "Coordinates of k are in the reciprocal axes of the conventional cell.", "The remaining notes are on the crystal's structure and ground state.", "The gap of a halide in r²SCAN+rVV10 is typically 25 to 35% too narrow, by our tests."], "structure": {"cell": {"a": 4.949, "c": 25.885}, "sites": [["Rb", "4e", 0, 0, 0.1822], ["Mg", "4e", 0, 0, 0.4029], ["In", "2a", 0, 0, 0], ["Cl", "2b", 0, 0, 0.5], ["Cl", "4e", 0, 0, 0.3074], ["Cl", "8g", 0, 0.5, 0.0938]], "relaxed_in": "r²SCAN+rVV10", "starting_structure": "a calculated one from the Alexandria database"}, "values": {"r²SCAN_gap_without_the_coupling_eV": 4.52, "r²SCAN_gap_with_the_coupling_eV": 4.49, "valence_top_at": "near k = (0.5, 0, 0.29)", "conduction_bottom_at": "zone-boundary point k = (0, 0, 1)", "valence_spin_splitting_meV": 0, "valence_spin_splitting_coefficient_α_eV_Å": 0, "conduction_spin_splitting_meV": 0, "conduction_spin_splitting_coefficient_α_eV_Å": 0}, "ground_state": {"method": "r²SCAN+rVV10", "program": "dft", "energy_above_hull_meV_per_atom": 25, "magnetic_order": "none"}, "notes_on_the_results": {"notes": ["Without the coupling, neither edge is a threefold level that lies clear of the other bands, so no split-off energy is given."]}, "run_times": {"this_property": ["r²SCAN single point, 2 runs (12 atoms): 7 s (49 k-points) and 9 s (128 k-points) on 4 vCPUs (Intel Xeon).", "r²SCAN single point with band energies, 3 runs (12 atoms, 49 k-points): from 12 s (bands at 22 k-points) to 17 s (bands at 50 k-points) on 4 vCPUs (Intel Xeon), summing to 41 s.", "r²SCAN+SOC single point with band energies (12 atoms, 49 k-points, with a search for the band edges over many further k-points): 9 s on 16 vCPUs (Intel Xeon).", "Together these used 6.2 vCPU-minutes."]}}